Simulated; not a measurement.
{"molecule": "InCl(OEt)", "what": "The cross section and rate for the ionisation of chloro(ethoxo)indium by electrons, with its polarisability, in the gas", "formula": "C2H5ClInO", "ligands": {"OEt": "ethoxo"}, "about": "Each species is calculated as one molecule in vacuum, in its lowest form found. Molecules are chosen to fill series, and some have never been made.", "series": ["The ions of MCl(OEt), in the gas", "The ions of In(OEt)X, in the gas", "The ions of InClX, in the gas", "The ions of InClₙ(OEt), in the gas", "The ions of InCl₂₋ₙ(OEt)ₙ, in the gas"], "method": {"structure": "The lowest form found of the neutral, a doublet, from starts that the learned potential OrbMol-v2 proposed. It was relaxed in ωB97X-D3(BJ), in PySCF.", "cross_section": "The binary-encounter-Bethe (BEB) model of Kim and Rudd (Phys. Rev. A 50, 3954), a formula with no fitted constant, on the binding and kinetic energies of Hartree–Fock orbitals from PySCF 2.15.1. Those are in def2-TZVP. The level with the largest share (97%) of the orbital that ωB97X-D3(BJ)'s ion lacks is moved to ωB97M-V's vertical ionisation energy, as is any that lies above that, and the others keep Hartree–Fock's energies, which are often too deep. The rates depend strongly on those levels, so they're rougher than the peak. It's the total over all the ions that a collision gives, but leaves out excitation followed by autoionisation. Orbitals of like energies are listed together. Atoms beyond Ne have that basis uncontracted, and SBKJC core potentials, after Huo and Kim (Chem. Phys. Lett. 319, 576). Ionisation from those cores is left out.", "on_G₀W₀'s_levels": "The same sum, on ωB97X-D3(BJ)'s orbitals in that basis, with their binding energies from PySCF's G₀W₀ (density-fitted, by analytic continuation), and with no level moved. Each estimates a band of the photoelectron spectrum, without spin–orbit coupling, though beyond about 20 eV a real band often breaks up into satellites. Levels that DFT puts deeper than 40 eV only keep DFT's energies, and are marked so. A level's make-up is Löwdin's, in the free atoms' orbitals. Each spin has levels of its own, which only roughly stand for the ion's multiplets.", "dipole_and_polarisability": "ωB97M-V without its VV10 term, in PySCF, with all electrons in x2c-TZVPPall and diffuse functions. The polarisability is the electronic part alone, from the dipole in small static fields."}, "checks_against_measurements": ["On 13 measured peak cross sections of main-group molecules (etchants, CO2 and halides of Si, Ga, Ge and Sn), BEB on Hartree–Fock's levels is off by a mean of 1.54 Å² (20.6%), and it misses the limits that were set beforehand (20% in values, 50% in their differences, and 85% of those with the right sign). Its mean signed error is -9.8%, and its largest is 3.71 Å². Its differences between related molecules are 38% off, and 10 of the 11 that are clearly not zero have the right sign. On those 13, BEB on G₀W₀'s levels is off by 22.7%, and misses the limits too. On 7 more (alcohols, oxides of nitrogen and C2H2), which are too few to judge, the two are off by 12.5% and 20.6%, or 16.1% and 19.5% with a rough value for SiMe4.", "The rates, and the cross sections away from the peak, aren't checked.", "On 240 measured photoelectron bands up to 20 eV, of 50 small closed-shell molecules with no metal (matched in order), G₀W₀ is off by a mean of 0.24 eV (1.6%) and at most 1.0 eV, which passes the limit of 3% that was set beforehand. On 58 measured first bands of closed shells, many with heavy atoms, G₀W₀ is off by a mean of 0.15 eV (1.3%) and at most 0.5 eV, which passes the limit of 3% that was set beforehand. Radicals' aren't checked.", "On 16 measured polarisabilities (of hydrides, halides, three metallocenes and OsO4), ωB97M-V is off by a mean of 0.31 Å³ (3.6%), which passes the limit of 6% that was set beforehand, as do its trends. It had no case like this one, so this counts as unchecked."], "vertical_ionisation_energy_eV": {"ωB97M-V": 8.57, "PBE0-D3(BJ)": 8.48, "r²SCAN-D4": 8.44, "B2GP-PLYP-D3(BJ)": 8.47, "CCSD(T)": 8.45}, "Hartree–Fock_orbitals_[binding_eV,kinetic_eV,electrons]": [[9.2, 27.2, 1, "moved to the ionisation energy"], [11.2, 47.0, 1], [11.6, 51.3, 2], [12.1, 24.1, 4], [12.3, 43.4, 1], [13.1, 30.4, 1], [13.9, 32.4, 1], [14.4, 32.8, 3], [14.7, 31.3, 1], [15.7, 41.2, 1], [16.0, 40.1, 1], [16.8, 37.3, 2], [17.5, 28.1, 1], [17.8, 31.7, 1], [22.5, 40.5, 2], [27.3, 51.6, 3], [27.8, 60.2, 1], [28.9, 119.9, 8], [29.7, 77.0, 2], [35.6, 69.3, 2], [98.3, 89.6, 6], [145.6, 59.7, 2], [306.1, 436.0, 4], [558.6, 794.5, 2]], "BEB_cross_section_Å²": {"10 eV": 0.153, "12 eV": 0.422, "15 eV": 1.82, "20 eV": 4.75, "30 eV": 8.86, "50 eV": 12.6, "70 eV": 13.6, "100 eV": 13.4, "200 eV": 11.0, "500 eV": 6.64, "1000 eV": 4.09}, "its_peak": {"eV": 78, "Å²": 13.6}, "BEB_rate_coefficient_for_Maxwellian_electrons_m³_per_s": {"kT = 2 eV": {"value": 3.2e-16, "with_the_methods'_highest_and_lowest_ionisation_energies": [3.2e-16, 3.4e-16]}, "kT = 3 eV": {"value": 2.6e-15, "with_the_methods'_highest_and_lowest_ionisation_energies": [2.6e-15, 2.7e-15]}, "kT = 5 eV": {"value": 1.7e-14, "with_the_methods'_highest_and_lowest_ionisation_energies": [1.7e-14, 1.7e-14]}, "kT = 10 eV": {"value": 9e-14, "with_the_methods'_highest_and_lowest_ionisation_energies": [9e-14, 9.1e-14]}}, "on_G₀W₀'s_levels": {"G₀W₀_levels_[binding_eV,kinetic_eV,electrons,make-up]": [[8.7, 32.9, 1, "40% In 5s"], [10.2, 55.0, 2, "68% O 2p"], [10.3, 48.5, 1, "52% O 2p"], [11.2, 40.3, 1, "32% O 2p, 31% Cl 3p"], [11.3, 23.9, 3, "91% Cl 3p"], [11.3, 28.7, 1, "78% Cl 3p"], [12.5, 34.2, 1, "52% Cl 3p"], [13.0, 36.1, 1, "36% Cl 3p"], [13.5, 33.5, 2, "45% C 2p, 35% H 1s"], [13.8, 30.4, 2, "46% C 2p, 26% H 1s"], [14.7, 37.7, 2, "47% C 2p, 24% O 2p"], [15.6, 38.1, 2, "42% C 2p, 28% O 2p"], [16.3, 30.1, 2, "52% C 2p, 22% H 1s"], [20.3, 42.6, 2, "30% H 1s, 30% C 2s"], [23.7, 66.0, 1, "31% In 4d, 27% C 2s"], [23.8, 63.7, 1, "31% C 2s, 27% In 4d"], [24.0, 74.6, 2, "48% In 4d, 28% Cl 3s"], [25.2, 119.8, 6, "98% In 4d"], [25.3, 56.3, 2, "50% Cl 3s, 43% In 4d"], [25.3, 101.2, 2, "76% In 4d"], [30.1, 69.3, 2, "62% O 2s"], [85.8, 89.8, 6, "100% In 4p", "DFT's"], [128.9, 60.5, 2, "100% In 4s", "DFT's"], [280.2, 435.5, 4, "99% C 1s", "DFT's"], [522.6, 793.9, 2, "100% O 1s", "DFT's"]], "BEB_cross_section_Å²": {"10 eV": 0.12, "12 eV": 0.723, "15 eV": 2.51, "20 eV": 5.86, "30 eV": 10.5, "50 eV": 14.5, "70 eV": 15.5, "100 eV": 15.2, "200 eV": 12.3, "500 eV": 7.41, "1000 eV": 4.55}, "its_peak": {"eV": 76, "Å²": 15.5}, "BEB_rate_coefficient_for_Maxwellian_electrons_m³_per_s": {"kT = 2 eV": 4.2e-16, "kT = 3 eV": 3.4e-15, "kT = 5 eV": 2.1e-14, "kT = 10 eV": 1.1e-13}, "agreement": "Its first level, at 8.70 eV, is 1% above ωB97M-V's vertical ionisation energy. Its peak is 14% above that on Hartree–Fock's levels, and its rate at kT = 3 eV is 30% above theirs."}, "in_ωB97M-V": {"dipole_moment_D": 3.72, "mean_polarisability_Å³": 13.3}, "atoms_in_ωB97X-D3(BJ)_Å": "In 0.000 0.000 0.000; Cl -1.302 -1.471 1.279; C 2.466 0.168 -2.430; C 2.865 0.104 -0.963; O 1.912 -0.564 -0.165; H 3.258 0.619 -3.034; H 2.266 -0.837 -2.812; H 1.561 0.773 -2.558; H 3.802 -0.457 -0.863; H 3.057 1.117 -0.584", "run_times": ["ωB97X-D3(BJ) relaxations of a neutral species, with its vibrations, and its single points in four functionals and with spin–orbit coupling, and its ions at that structure, its Hartree–Fock orbitals and its dipole in small fields, in PySCF (10 atoms): 729 s on 8 vCPUs (AMD EPYC).", "ωB97X-D3(BJ) single points of a neutral and its cation, with the neutral's Hartree–Fock orbitals and G0W0 levels, in PySCF (10 atoms): 117 s on 4 vCPUs (Intel Xeon)."]}